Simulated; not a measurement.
{"formula": "LuV2Al20", "space_group": "Fd-3m", "property": "electric field gradients and quadrupole couplings", "method": {"name": "r²SCAN", "program": "dft", "known_error": "In our tests on 74 crystals, 83 quadrupole couplings of various elements lay typically 10% from the measured ones, and within 25% four times in five, though small ones can be far off."}, "notes": ["The gradients are for atoms at rest. Vzz is the tensor's principal value of largest size. A coupling is the size of eQVzz/h, for the isotope's tabulated quadrupole moment Q (Stone, IAEA, INDC(NDS)-0833, 2021). A site's number counts its element's sites in the structure's order.", "Spin–orbit coupling is left out, which can move the gradients at and beside Lu. In our tests it moved some heavy elements' by next to nothing, and Bi's in Bi₂Se₃ by over half."], "caution": "Some of these results are doubtful; see the notes after them.", "structure": {"origin_choice": 2, "cell": {"a": 14.358}, "sites": [["Lu", "8a", 0.125, 0.125, 0.125], ["V", "16d", 0.5, 0.5, 0.5], ["Al", "16c", 0, 0, 0], ["Al", "48f", 0.4865, 0.125, 0.125], ["Al", "96g", 0.0592, 0.0592, 0.3249]], "relaxed_in": "r²SCAN", "starting_structure": "a measured one from the Crystallography Open Database"}, "values": {"sites": {"Lu": {"Vzz_1e21_V_per_m2": 0.0}, "V": {"Vzz_1e21_V_per_m2": -2.47, "asymmetry": 0.0, "isotope": "51V", "quadrupole_coupling_size_MHz": 3.11, "highest_NQR_line_MHz": 0.666}, "Al1": {"Vzz_1e21_V_per_m2": -1.06, "asymmetry": 0.0, "Vzz_axis": "along ⟨111⟩ (towards a neighbouring Lu)", "isotope": "27Al", "quadrupole_coupling_size_MHz": 3.77, "highest_NQR_line_MHz": 1.13}, "Al2": {"Vzz_1e21_V_per_m2": -3.63, "asymmetry": 0.2, "Vzz_axis": "along ⟨110⟩ (towards a neighbouring V)", "isotope": "27Al", "quadrupole_coupling_size_MHz": 12.9, "highest_NQR_line_MHz": 3.83}, "Al3": {"Vzz_1e21_V_per_m2": 1.63, "asymmetry": 0.23, "Vzz_axis": "along ⟨110⟩", "isotope": "27Al", "quadrupole_coupling_size_MHz": 5.79, "highest_NQR_line_MHz": 1.72}}}, "ground_state": {"method": "r²SCAN", "program": "dft", "energy_above_hull_meV_per_atom": 0, "magnetic_order": "none"}, "notes_on_the_results": {"notes": ["By Löwdin's projections, Al1's p orbital along the axis of Vzz holds 0.70 electrons, and the two across it 0.61 each on average; Al2's p orbital along the axis of Vzz holds 0.83 electrons, and the two across it 0.67 each on average; Al3's p orbital along the axis of Vzz holds 0.68 electrons, and the two across it 0.74 each on average. These counts move charge from anions to cations, so they compare only between sites with like neighbours, and to about 0.03 electron. In our tests an imbalance of under 0.2 electron followed the gradient poorly.", "At V, a coarser mesh of k-points may change the gradient by up to a quarter, or by 0.04 × 10²¹ V/m² where it is small."]}, "run_times": {"this_property": ["r²SCAN single point with electric field gradients, 2 runs (46 atoms): 10 s (5×5×5 k-mesh) and 10 s (4×4×4 k-mesh) on 16 vCPUs (AMD EPYC).", "r²SCAN single point (46 atoms, 5×5×5 k-mesh): 17 s on 16 vCPUs (AMD EPYC).", "Together these used 9.9 vCPU-minutes."]}}